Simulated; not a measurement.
{"formula": "RuTeSe", "space_group": "Fdd2", "property": "refractive index and optical absorption", "method": {"name": "r²SCAN by independent particles, moved to HSE06's gap, without excitons, local fields, phonons or spin–orbit coupling", "program": "dft", "known_error": "In our tests on 54 crystals with direct gaps over 1.2 eV, it missed the refractive index measured below the gap by 3% on average, while Abbe numbers were about a quarter too high, and absorption near the edge was often only half the measured."}, "notes": ["If p, d or f levels of Te form a band edge, spin–orbit coupling mixes them, which can brighten a weak or forbidden transition, though not one that parity forbids, and can shrink the spread between polarisations.", "The onsets share the error of HSE06's gap. In our tests on 13 compounds of Ru, Rh or Os without moments, to which it gave under 2.3 eV, HSE06's gap was always wider than the measured one, by 0.35 eV on average.", "Coordinates of k are in the reciprocal axes of the conventional cell."], "caution": "Some of these results are doubtful; see the notes after them.", "structure": {"cell": {"a": 10.287, "b": 12.464, "c": 7.81}, "sites": [["Ru", "16b", 0.0048, 0.2425, 0], ["Te", "16b", 0.1071, 0.0702, 0.5005], ["Se", "16b", 0.1095, 0.0616, 0.999]], "relaxed_in": "r²SCAN", "starting_structure": "a calculated one from the Alexandria database"}, "values": {"refractive_index_at_long_wavelengths": 4.03, "electronic_permittivity": 16.2, "refractive_index_at_589_nm": 4.94, "refractive_index_at_589_nm_by_polarisation": {"along a": 5.08, "along b": 5.31, "along c": 4.5}, "birefringence_at_long_wavelengths": 0.422, "birefringence_at_589_nm": 0.808, "abbe_number": null, "onset_of_direct_absorption_at_1_per_μm_eV": 1.48, "onset_above_band_gap_eV": 0.47, "onset_of_direct_absorption_at_10_per_μm_eV": 1.83, "direct_absorption_at_589_nm_per_μm": 23, "efficiency_of_an_ideal_solar_cell_0.5_μm_thick_by_direct_absorption_percent": 21.9}, "ground_state": {"method": "r²SCAN", "program": "dft", "energy_above_hull_meV_per_atom": 72, "magnetic_order": "none"}, "notes_on_the_results": {"notes": ["Every transition is moved up by 0.56 eV, which makes the least direct gap 1.16 eV, as in HSE06. The band gap in HSE06 is 1.01 eV, and without phonons nothing is absorbed between the two.", "The transition across r²SCAN's least direct gap, at a point near k = (0.8, 0.09, 0.01), is weak: its Kane energy 2|p|²/m is 0.04 eV, as a mean over polarisations (0.00 along a, 0.00 along b and 0.12 along c). The first transition at that point whose mean Kane energy is 1 eV or more lies 1.58 eV higher.", "Direct absorption that is under 1 per μm, but can still matter in a thick piece, begins at the least direct gap of 1.16 eV.", "Some polarisation reaches 1 per μm at 1.21 eV, and at 1.58 eV all of them do, a spread of 0.36 eV. By axis, it is first reached at 1.40 eV along a, 1.58 eV along b and 1.21 eV along c. In between, the strongest absorption falls back to 0.98 per μm, at 1.39 eV.", "Up to 8 eV, the mean ε₂, smoothed by 0.1 eV, has a peak of 21 at 3.2 eV.", "Light of 589 nm lies above the direct gap, so the index there is the real part of a complex one, which we haven't tested and which can change fast with the wavelength. The mean index doesn't rise from 656 nm to 486, where it is 5.22 and 4.92, so it has no Abbe number.", "Sunlight (AM1.5G) offers 47.8 mA/cm² above the band gap of 1.01 eV, of which a film 500 nm thick on a mirror, with no reflection at its front, absorbs 33.5 by direct transitions. With only the radiative loss of a perfect absorber with that gap, a film's efficiency would be 21.9%.", "Spin–orbit coupling, which is left out, narrows the least direct gap by 0.07 eV, and may move the onsets by as much.", "The remaining notes are on the crystal's structure and ground state.", "Another structure of this formula, one from the Materials Project in space group P2_13, lies 56 meV per atom below the crystal.", "Without spin–orbit coupling, a narrow gap in r²SCAN of a compound of Sb, Te, Hg or Tl can be too wide as well as too narrow."]}, "run_times": {"this_property": ["HSE06 single point with band energies (12 atoms, 75 k-points, bands at 8 k-points): 44 s on 16 vCPUs (AMD EPYC).", "HSE06 single point (12 atoms, 75 k-points): 32 s on 16 vCPUs (AMD EPYC).", "r²SCAN single point with independent-particle optics (12 atoms, 144 k-points, 36-point k-mesh for the optics, 164 bands, k·p interpolation between the k-points): 74 s on 4 vCPUs (AMD EPYC).", "r²SCAN single point with independent-particle optics (12 atoms, 144 k-points, 1 k-point for the optics, 38 empty bands): 46 s on 4 vCPUs (AMD EPYC).", "Together these used 28 vCPU-minutes."]}}